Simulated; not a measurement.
{"formula": "RbF", "space_group": "Fm-3m", "property": "the optical frequencies, with the atoms that move in each", "method": {"name": "lattice dynamics at Γ, starting from the crystal as relaxed in MS2", "program": "VASP 6.6.1", "run_in": "MS2", "as_run": ["VASP calculated the vibrations at Γ from displacements in MS2, for the relaxed crystal."], "in_general": "The harmonic frequencies at the zone centre of the primitive cell are calculated in the ground state's own method and magnetic order, for a metal or an insulator. They leave out the longitudinal shift, anharmonicity and the rest of the zone, so they can't show that a crystal is stable. Against 15 or more crystals' measurements, r²SCAN's and HSE06's highest frequency was typically 2 or 3% off, more if soft. Our DFT code gives the force constants, or VASP the forces on displaced atoms, from which our own scripts take them. The scripts impose the crystal's symmetry and the acoustic sum rule, and find the modes."}, "notes": ["VASP calculated the vibrations at Γ from displacements in MS2, for the relaxed crystal."], "values": {"lowest_optical_vibration_at_Γ_in_cm⁻¹": 146, "highest_vibration_at_Γ_without_the_longitudinal_shift_in_cm⁻¹": 146}, "structure": {"cell": {"a": 5.627}, "sites": [["Rb", "4a", 0, 0, 0], ["F", "4b", 0.5, 0.5, 0.5]], "relaxed_in": "MS2", "starting_structure": "a measured one from the Crystallography Open Database"}, "notes_on_the_results": {"notes": ["Optical vibrations at Γ in cm⁻¹: 146 (×3). Its kinetic energy is 82% F and 18% Rb. In a polar crystal these are the transverse frequencies.", "Each element's frequency in cm⁻¹, if one of its atoms moved in every primitive cell, all in step, with the other atoms held, as a root mean square over sites and directions: Rb 62 and F 132. That leaves out the forces between an atom and its own copies, the nearest 4.0 Å away, so an atom that moved alone could be far faster. The root mean square of all the frequencies at Γ, with the three acoustic ones as zero, is 103 cm⁻¹."]}, "run_times": {"this_calculation": ["VASP, MS2 forces in one displaced cell for Γ phonons, 2 runs (2 atoms, 6×6×6 k-mesh): 18 to 19 s each on 16 vCPUs (AMD EPYC)."]}}